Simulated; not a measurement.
{"series": "Fluorite oxides with 1 Si on cation sites and 1 Ti on cation sites, in a cell of 32 formula units, stress-free", "what_changes": "the host", "about": "These values are gathered from the members' own records, and the series may have further members that aren't given here. A pair of members is compared in the methods that have both. The methods disagree on it if two put it in opposite orders, each by more than any stated margin, and it's otherwise too close to tell if one is within that margin. Signs are counted likewise. A percentage is null where the mean size is within the margin. Agreement between methods doesn't show that they're right.", "quantities": [{"quantity": "the monoclinic (P2₁/c) phase's energy over the polar phase's, in meV per formula unit", "methods_and_checks": ["DFT, from structures that the learned potential PET-MAD proposed. Each semilocal functional has its own relaxations, and any other method is a single point on those of r²SCAN+rVV10. The nearest checks against measurements follow, for r²SCAN+rVV10. The tetragonal phase's energy over the monoclinic's at 0 K, against the heats of that change in hot HfO2 and ZrO2: 28% too high on 2 values (mark 30%); the change is 98% off. This missed our marks. Whether the dopants with which one lab found a high remanent polarisation (Y, La, Sr, Ba, Nd, Sm and Er) favour polar over monoclinic HfO2, at 6.25%, more than those with a low one (Al, Ga, In, Mg, Co and Ni): 42 of 42 pairs go the right way. This met our marks. The order within either group wasn't tested. Which way HfO2's phases move with more Y, Sr, Ba, Mg or Ce, against experiment: 5 of 6 go the right way. This met our marks. The wrong one is Mg's."], "members": [{"member": "HfO2", "r²SCAN+rVV10": -44.6, "r²SCAN": -60.4, "PBEsol": -61.2, "LDA": -52.1, "HSE06": -69.0}, {"member": "ZrO2", "note": "Its own record lists a doubt. The cell that is listed as the polar phase is strongly distorted, and lies 38% of the way to the tetragonal phase.", "r²SCAN": -44.6, "PBEsol": -50.5, "LDA": -38.8, "HSE06": -58.5}]}, {"quantity": "the tetragonal (P4₂/nmc) phase's energy over the polar phase's, in meV per formula unit", "methods_and_checks": ["DFT, from structures that the learned potential PET-MAD proposed. Each semilocal functional has its own relaxations, and any other method is a single point on those of r²SCAN+rVV10. The nearest checks against measurements follow, for r²SCAN+rVV10. The tetragonal phase's energy over the monoclinic's at 0 K, against the heats of that change in hot HfO2 and ZrO2: 28% too high on 2 values (mark 30%); the change is 98% off. This missed our marks. Whether the dopants with which one lab found a high remanent polarisation (Y, La, Sr, Ba, Nd, Sm and Er) favour polar over monoclinic HfO2, at 6.25%, more than those with a low one (Al, Ga, In, Mg, Co and Ni): 42 of 42 pairs go the right way. This met our marks. The order within either group wasn't tested. Which way HfO2's phases move with more Y, Sr, Ba, Mg or Ce, against experiment: 5 of 6 go the right way. This met our marks. The wrong one is Mg's."], "members": [{"member": "HfO2", "note": "Its own record lists a doubt. The cell that is listed as tetragonal is so only on average. It has distorted with the cell's own period, and only 57% of the Hf and Zr that could have eight bonds keep them. An undistorted tetragonal phase would lie higher.", "r²SCAN+rVV10": 15.0, "r²SCAN": 15.3, "PBEsol": 17.4, "LDA": 15.3, "HSE06": 10.6}, {"member": "ZrO2", "note": "Its own record lists a doubt. The cell that is listed as the polar phase is strongly distorted, and lies 38% of the way to the tetragonal phase.", "r²SCAN": -11.1, "PBEsol": -14.9, "LDA": -30.5, "HSE06": -8.9}]}, {"quantity": "the polar phase's gap, in eV", "methods_and_checks": ["DFT, from structures that the learned potential PET-MAD proposed. Each semilocal functional has its own relaxations, and any other method is a single point on those of r²SCAN+rVV10. The gap counts a defect's level. The nearest checks against measurements follow. The HSE06 gap, against a film of Hf0.5Zr0.5O2: 6% too high on 1 value (mark 10%). This met our marks."], "members": [{"member": "HfO2", "r²SCAN+rVV10": 3.36, "r²SCAN": 3.4, "PBEsol": 2.95, "LDA": 2.93, "HSE06": 4.65}, {"member": "ZrO2", "note": "Its own record lists a doubt. The cell that is listed as the polar phase is strongly distorted, and lies 38% of the way to the tetragonal phase.", "r²SCAN+rVV10": 3.63, "r²SCAN": 3.66, "PBEsol": 3.16, "LDA": 3.14, "HSE06": 4.89}], "agreement": {"margin": 0.03, "all methods": {"on_each_member's_sign": {"agree": 2, "disagree": 0}, "on_each_pair's_order": {"agree": 1, "disagree": 0}}, "r²SCAN against r²SCAN+rVV10": {"on_each_member's_sign": {"agree": 2, "disagree": 0}, "on_each_pair's_order": {"agree": 1, "disagree": 0}, "mean_difference": 0.035, "mean_absolute_difference_as_percent_of_the_mean_size": 1.0, "mean_absolute_difference_in_changes_between_members_as_percent_of_their_mean_size": 3.7}, "PBEsol against r²SCAN+rVV10": {"on_each_member's_sign": {"agree": 2, "disagree": 0}, "on_each_pair's_order": {"agree": 1, "disagree": 0}, "mean_difference": -0.44, "mean_absolute_difference_as_percent_of_the_mean_size": 12.6, "mean_absolute_difference_in_changes_between_members_as_percent_of_their_mean_size": 22.2}, "LDA against r²SCAN+rVV10": {"on_each_member's_sign": {"agree": 2, "disagree": 0}, "on_each_pair's_order": {"agree": 1, "disagree": 0}, "mean_difference": -0.46, "mean_absolute_difference_as_percent_of_the_mean_size": 13.2, "mean_absolute_difference_in_changes_between_members_as_percent_of_their_mean_size": 22.2}, "HSE06 against r²SCAN+rVV10": {"on_each_member's_sign": {"agree": 2, "disagree": 0}, "on_each_pair's_order": {"agree": 1, "disagree": 0}, "mean_difference": 1.28, "mean_absolute_difference_as_percent_of_the_mean_size": 36.5, "mean_absolute_difference_in_changes_between_members_as_percent_of_their_mean_size": 11.1}}}, {"quantity": "the barrier to uniform reversal by the tetragonal structure, in meV per formula unit", "methods_and_checks": ["DFT, from structures that the learned potential PET-MAD proposed. Each semilocal functional has its own relaxations, and any other method is a single point on those of r²SCAN+rVV10. A barrier is its top over the starting state, so it leaves out the larger climb from any lower structure on the way. Barriers have no measured values. The nearest checks against measurements follow, for r²SCAN+rVV10. The steepest slope of a uniform reversal's energy against its polarisation, on the route where it's least, against the coercive fields along c of (111) HfO2 films with Ce, Y or Zr: 7.7 times as large on 5 values (mark 50%). This missed our marks. Films switch by nuclei and moving walls."], "members": [{"member": "HfO2", "r²SCAN+rVV10": 49.1, "r²SCAN": 45.7, "PBEsol": 49.8, "LDA": 53.6, "HSE06": 43.2}, {"member": "ZrO2", "note": "Its own record lists a doubt. The cell that is listed as the polar phase is strongly distorted, and lies 38% of the way to the tetragonal phase.", "r²SCAN": 19.9, "PBEsol": 19.2, "LDA": 19.6}]}, {"quantity": "the barrier to uniform reversal across the cation planes, in meV per formula unit", "methods_and_checks": ["DFT, from structures that the learned potential PET-MAD proposed. Each semilocal functional has its own relaxations, and any other method is a single point on those of r²SCAN+rVV10. A barrier is its top over the starting state, so it leaves out the larger climb from any lower structure on the way. Barriers have no measured values. The nearest checks against measurements follow, for r²SCAN+rVV10. The steepest slope of a uniform reversal's energy against its polarisation, on the route where it's least, against the coercive fields along c of (111) HfO2 films with Ce, Y or Zr: 7.7 times as large on 5 values (mark 50%). This missed our marks. Films switch by nuclei and moving walls."], "members": [{"member": "HfO2", "r²SCAN+rVV10": 174.6, "r²SCAN": 187.6, "PBEsol": 168.4, "LDA": 158.0, "HSE06": 204.0}, {"member": "ZrO2", "note": "Its own record lists a doubt. The cell that is listed as the polar phase is strongly distorted, and lies 38% of the way to the tetragonal phase.", "r²SCAN": 150.6, "PBEsol": 131.9, "LDA": 128.7, "HSE06": 168.2}]}, {"quantity": "the barrier on the lowest free path found, in meV per formula unit", "methods_and_checks": ["DFT, from structures that the learned potential PET-MAD proposed. Each semilocal functional has its own relaxations, and any other method is a single point on those of r²SCAN+rVV10. A barrier is its top over the starting state, so it leaves out the larger climb from any lower structure on the way. On a free path the rows of atoms needn't reverse in step, so its barrier depends on the cell's size. The main method is r²SCAN+rVV10. The other methods have only the saddle that is highest in the main one. Barriers have no measured values. The nearest checks against measurements follow, for r²SCAN+rVV10. The steepest slope of a uniform reversal's energy against its polarisation, on the route where it's least, against the coercive fields along c of (111) HfO2 films with Ce, Y or Zr: 7.7 times as large on 5 values (mark 50%). This missed our marks. Films switch by nuclei and moving walls."], "members": [{"member": "HfO2", "r²SCAN+rVV10": 33.4, "r²SCAN": 30.1, "PBEsol": 35.0, "LDA": 38.4}, {"member": "ZrO2", "note": "Its own record lists a doubt. The cell that is listed as the polar phase is strongly distorted, and lies 38% of the way to the tetragonal phase.", "r²SCAN": 0.5, "PBEsol": 1.4, "HSE06": 0.8}]}, {"quantity": "the polarisation that reverses by the tetragonal structure, in μC/cm²", "methods_and_checks": ["DFT, from structures that the learned potential PET-MAD proposed. Each semilocal functional has its own relaxations, and any other method is a single point on those of r²SCAN+rVV10. The nearest checks against measurements follow, for r²SCAN+rVV10. The polarisation by the tetragonal route, against spontaneous ones inferred from Y-doped HfO2 films: 12% off on 3 values (mark 20%). This met our marks. That polarisation, against √3 times the remanent one of (111) HfO2 films with Ce, Y or Zr: 2.1 times as large on 5 values (mark 20%); the changes are 46% off; 2 of 2 go the right way. This missed our marks. A remanent value counts only the part of a film that is polar and switches."], "members": [{"member": "HfO2", "r²SCAN+rVV10": 49.5, "r²SCAN": 46.8, "PBEsol": 50.1, "LDA": 53.1}, {"member": "ZrO2", "note": "Its own record lists a doubt. The cell that is listed as the polar phase is strongly distorted, and lies 38% of the way to the tetragonal phase.", "r²SCAN": 37.6, "PBEsol": 42.8, "LDA": 44.9}]}, {"quantity": "the polarisation that reverses across the cation planes, in μC/cm²", "methods_and_checks": ["DFT, from structures that the learned potential PET-MAD proposed. Each semilocal functional has its own relaxations, and any other method is a single point on those of r²SCAN+rVV10. The nearest checks against measurements follow, for r²SCAN+rVV10. The polarisation by the tetragonal route, against spontaneous ones inferred from Y-doped HfO2 films: 12% off on 3 values (mark 20%). This met our marks. That polarisation, against √3 times the remanent one of (111) HfO2 films with Ce, Y or Zr: 2.1 times as large on 5 values (mark 20%); the changes are 46% off; 2 of 2 go the right way. This missed our marks. A remanent value counts only the part of a film that is polar and switches."], "members": [{"member": "HfO2", "r²SCAN+rVV10": 74.3, "r²SCAN": 76.5, "PBEsol": 73.8, "LDA": 72.6}, {"member": "ZrO2", "note": "Its own record lists a doubt. The cell that is listed as the polar phase is strongly distorted, and lies 38% of the way to the tetragonal phase.", "r²SCAN": 79.9, "PBEsol": 76.9, "LDA": 77.1}]}]}